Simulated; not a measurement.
{"formula": "TaNiIrAl", "space_group": "F-43m", "property": "Mössbauer parameters", "of": {"nucleus": "193Ir"}, "method": {"name": "r²SCAN", "program": "dft", "known_error": "In our tests its isomer shifts missed 7 measured ones by 0.12 mm/s on average, of a range of 2.5, but none was in an alloy."}, "notes": ["The parameters are for atoms at rest. They are calculated with harder PAW data than usual. Velocities are for the γ ray of 73 keV.", "The hyperfine field rests on the calculated magnetic order, leaves out its orbital and dipolar parts, which can be as large, and isn't given as a value. It has hardly been tested at this nucleus, and may be several times off.", "The isomer shift is against Ir metal, from the density at the nucleus by a straight line that is fitted to the measured shifts of 7 sites. So few sites make the known error itself unsure, and five of them are complex ions, which we calculated in salts of our own choice.", "The values leave out spin–orbit coupling.", "The remaining notes are on the crystal's structure and ground state.", "r²SCAN can give a metal moments that are too large, or that the real one lacks, and can choose the wrong order."], "structure": {"cell": {"a": 6.114}, "sites": [["Ta", "4a", 0, 0, 0], ["Ni", "4c", 0.25, 0.25, 0.25], ["Ir", "4d", 0.75, 0.75, 0.75], ["Al", "4b", 0.5, 0.5, 0.5]], "relaxed_in": "r²SCAN", "starting_structure": "a calculated one from the Alexandria database"}, "values": {"sites": {"Ir": {"isomer_shift_mm_per_s": 1.49, "quadrupole_splitting_mm_per_s": 0, "contact_hyperfine_field_T": null}}}, "ground_state": {"method": "r²SCAN", "program": "dft", "energy_above_hull_meV_per_atom": 82, "magnetic_order": "ferromagnetic"}, "notes_on_the_results": {"notes": ["At Ir the calculation gives a contact hyperfine field of +34.7 T, counted as positive along the crystal's net spin moment.", "By Löwdin's projections, Ir's d orbitals hold 8.00 electrons. These counts move charge from anions to cations, so they compare only between sites with like neighbours, and to about 0.03 electron."]}, "run_times": {"this_property": ["r²SCAN single point with electric field gradients (4 atoms, 26×26×26 k-mesh, spin-polarised, 800 eV cutoff): 3.0 min on 16 vCPUs (Intel Xeon).", "r²SCAN single point with electric field gradients (4 atoms, 19×19×19 k-mesh, spin-polarised, 800 eV cutoff): 5.2 min on 4 vCPUs (Intel Xeon).", "r²SCAN single point (4 atoms, 15×15×15 k-mesh, spin-polarised): 64 s on 4 vCPUs (Intel Xeon).", "Together these used 73 vCPU-minutes."]}}